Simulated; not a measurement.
{"formula": "Ca4(CN2)N2", "space_group": "Pnma", "property": "point defect", "of": {"defect": "Mg on Ca's site", "site": ["Ca", "4c", 0.1133, 0.25, 0.1718]}, "method": {"name": "DD-RSH-CAM supercell at one k-point, with the atoms held where r²SCAN left them after a search in PBEsol, and corrected for its size", "program": "VASP 6.6.1, with our DFT code for the band gap and the permittivities, and pydefect 0.10.1 for the correction"}, "notes": ["An electron that might trap itself beside it wasn't sought. Only the nearest neighbours are listed, so longer bonds may be left out.", "The remaining notes are on the crystal's structure and ground state.", "The gap in r²SCAN is typically 20 to 30% too narrow, by our tests."], "caution": "Some of these results are doubtful; see the notes after them.", "structure": {"cell": {"a": 11.414, "b": 3.555, "c": 13.841}, "sites": [["Ca", "4c", 0.1133, 0.25, 0.1718], ["Ca", "4c", 0.1403, 0.25, 0.7605], ["Ca", "4c", 0.3764, 0.25, 0.8845], ["Ca", "4c", 0.3797, 0.25, 0.46], ["C", "4c", 0.3603, 0.25, 0.0873], ["N", "4c", 0.2332, 0.25, 0.3154], ["N", "4c", 0.2672, 0.25, 0.0423], ["N", "4c", 0.4543, 0.25, 0.1318], ["N", "4c", 0.5003, 0.25, 0.6167]], "relaxed_in": "r²SCAN", "starting_structure": "a calculated one from the Materials Project"}, "values": {"host_band_gap_eV": 3.42, "stable_charges": null, "transition_levels": [{"charges": "+1/0", "above_valence_band_eV": null, "below_conduction_band_eV": null}]}, "ground_state": {"method": "r²SCAN", "program": "our DFT code", "energy_above_hull_meV_per_atom": 0, "magnetic_order": "none"}, "notes_on_the_results": {"notes": ["Charges from +2 to −2 were calculated, in a supercell of 108 atoms whose images lie 10.7 Å apart. There, at one mean-value k-point, away from Γ, VASP relaxed 18 defect structures with PBEsol, and then, with r²SCAN, the best at each charge that the defect held. A relaxation stops, often at its first step in the second functional, once it is predicted to gain under 4 meV more in the first or 8 meV in the second, and that gain is counted. One that runs out of steps may have up to 50 meV left. The size correction (after Kumagai and Oba) uses a static permittivity of 14.1 to 16.0 by axis. Of three sites it is on the one that is lowest at a charge of 0, by 0.33 and 0.72 eV in PBEsol. Its other charges were started only there, and on another site its levels may differ. Of the four sites that Ca has, only three were calculated.", "VASP then ran DD-RSH-CAM on three of the defect's structures and on the perfect cell, with the atoms held. Those are the states that were stable in r²SCAN or might become so, and the hybrid hasn't tested any other charge. The valence-band top is the perfect cell's highest level, moved by r²SCAN's step from its k-point to the true top, and the gap of 3.4 eV is DD-RSH-CAM's by our DFT code. DD-RSH-CAM's share of exact exchange falls from 100% at short range to 22% at long range, which is the inverse of the crystal's electronic permittivity, and is half way between at 0.4 Å.", "The study in r²SCAN has these doubts. A hole traps itself beside it by 0.42 eV, and in the perfect crystal by 0.31 eV, so the defect hardly binds it, and the energy and levels at a charge of +1 aren't counted. The hybrid ran only on its structures, so a level beside a charge of +1 isn't settled here either.", "As the Fermi level rises through the gap, the defect's charge seems to go from +1 to 0. (+1/0) isn't settled, and came out 0.82 eV above the valence-band top and 2.60 eV below the conduction-band bottom. No negative state was found to be stable in the gap.", "Counting from the valence-band top, the study from r²SCAN's energies, in HSE06's gap of 2.8 eV, has (+1/0) at 0.42 eV. That puts (+1/0) 2.36 eV below HSE06's conduction-band bottom. That study's energy at a charge of +1 isn't plain r²SCAN's, whose self-interaction tends to spread a carrier. The trapped hole's energy is taken from its orbital, as calculated in the same structure without that carrier. Not all of that study's levels are settled.", "At a charge of 0, it has 4 N at 2.13 to 2.50 Å, where Ca had 4 N at 2.33 to 2.51 Å. At a charge of +1, with one unpaired electron and 86% of the atoms' spin on two N, it has 4 N at 2.10 to 2.38 Å, where Ca had 4 N at 2.33 to 2.51 Å.", "With self-interaction taken out, the study in r²SCAN traps a hole 0.42 eV from the valence-band top, at a charge of +1. Methods can differ by half an eV or more on such a carrier, even on one structure."], "on_the_method": {"known_error": "This sort of defect wasn't checked systematically, but donors' levels deeper than 0.1 eV were 0.4 eV from measured ones on average, and anion vacancies' 0.2 eV."}}, "run_times": {"this_property": ["Our DFT code, r²SCAN DFPT permittivity and Born charges with their ground state (36 atoms, 28 k-points, further k-points of its own for the field's response): 58 s on 16 vCPUs (AMD EPYC).", "Our DFT code, RPA@r²SCAN dielectric matrix at one q-point with its ground state (36 atoms, 3 k-points, 2,343 empty bands, 100 eV screening cutoff): 4.8 min on 16 vCPUs (Intel Xeon).", "Our DFT code, DD-RSH-CAM single point (36 atoms, 24 k-points): 2.9 min on 32 vCPUs (AMD EPYC).", "Our DFT code, DD-RSH-CAM's screened stand-in single point with band energies (36 atoms, 24 k-points, bands at 1 k-point): 4.5 min on 32 vCPUs (Intel Xeon).", "Our DFT code, r²SCAN single point (36 atoms, 20 k-points): 26 s on 4 vCPUs (Intel Xeon Platinum 8259CL).", "Our DFT code, HSE06 single point with band energies (36 atoms, 24 k-points, bands at 1 k-point): 2.7 min on 32 vCPUs (Intel Xeon).", "Our DFT code, r²SCAN single point with band energies (36 atoms, 48 k-points, bands at 4 k-points): 22 s on 4 vCPUs (AMD EPYC 9R45).", "Our DFT code, r²SCAN DFPT Γ-point phonons, permittivity and Born charges with their ground state (36 atoms, 28 k-points, further k-points of its own for the field's response): 89 s on 16 vCPUs (AMD EPYC).", "pydefect, finite-size charge corrections, 20 runs: 2 to 13 s each on 4 vCPUs, summing to 64 s.", "Its runs, timed or not, include those on the perfect crystal, and the semilocal search for the defect's structures."]}}